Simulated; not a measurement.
{"formula": "Sr3TeS2", "space_group": "Immm", "property": "point defect", "of": {"defect": "Te on S's site"}, "method": {"name": "HSE06 supercell at one k-point, with the atoms held where r²SCAN+rVV10 left them after a search in PBEsol, and corrected for its size", "program": "VASP 6.6.1, with our DFT code for the band gap and the permittivities, and pydefect 0.10.1 for the correction", "known_error": "This sort of defect wasn't checked systematically, but donors' levels deeper than 0.1 eV were 0.3 eV from measured ones on average, and anion vacancies' 0.5 eV; it binds localised holes less deeply than our study in r²SCAN, by up to 2 eV in the widest gaps."}, "notes": ["Charges from +4 to −2 were calculated, in a supercell of 48 atoms whose images lie 10.8 Å apart. There, at one mean-value k-point, away from Γ, VASP relaxed 28 defect structures with PBEsol, and then, with r²SCAN+rVV10, the best at each charge that the defect held. A relaxation stops, often at its first step in the second functional, once it is predicted to gain under 4 meV more in the first or 8 meV in the second, and that gain is counted. One that runs out of steps may have up to 50 meV left. The size correction (after Kumagai and Oba) uses a static permittivity of 10.6 to 14.2 by axis.", "An electron that might trap itself beside it wasn't sought. Only the nearest neighbours are listed, so longer bonds may be left out.", "The remaining notes are on the crystal's structure and ground state.", "The gap in r²SCAN+rVV10 is typically 20 to 30% too narrow, by our tests.", "With spin–orbit coupling a gap in r²SCAN+rVV10 is usually too narrow, so it needn't be nearer the real one than the gap without."], "caution": "Some of these results are doubtful; see the notes after them.", "structure": {"cell": {"a": 4.384, "b": 6.296, "c": 13.246}, "sites": [["Sr", "2a", 0, 0, 0], ["Sr", "4i", 0, 0, 0.3176], ["Te", "2d", 0.5, 0, 0.5], ["S", "4j", 0.5, 0, 0.165]], "relaxed_in": "r²SCAN+rVV10", "starting_structure": "a calculated one from the Alexandria database"}, "values": {"host_band_gap_eV": 2.65, "stable_charges": [0], "transition_levels": []}, "ground_state": {"method": "r²SCAN+rVV10", "program": "our DFT code", "energy_above_hull_meV_per_atom": 55, "magnetic_order": "none"}, "notes_on_the_results": {"notes": ["VASP then ran HSE06 on three of the defect's structures and on the perfect cell, with the atoms held. Those are the states that were stable in r²SCAN or might become so, and the hybrid hasn't tested any other charge. The valence-band top is the perfect cell's highest level, moved by r²SCAN's step from its k-point to the true top, and the gap of 2.6 eV is HSE06's by our DFT code. These values leave out spin–orbit coupling, which narrows the ground state's gap by 0.10 eV.", "The defect is neutral at every Fermi level, with no level found in the gap. No positive state was found to be stable in the gap (though the crossing (+1/0) lies only 0.27 eV inside the valence band). No negative state was found to be stable in the gap.", "Counting from the valence-band top, the study from r²SCAN+rVV10's energies, in the same gap, has (+1/0) at 0.01 eV. That study's energy at a charge of +1 isn't plain r²SCAN's, whose self-interaction tends to spread a carrier. The trapped hole's energy is taken from its orbital, as calculated in the same structure without that carrier.", "At a charge of 0, it has 6 Sr at 3.16 to 3.29 Å, where S had 6 Sr at 2.98 to 3.16 Å.", "HSE06 often makes so wide a gap too narrow, by a few tenths of an eV or, in the widest, by over 2 eV, so levels may lie further from one edge or both than is given, and one just inside the true gap may be missed."]}, "run_times": {"this_property": ["Our DFT code, r²SCAN single point, 2 runs (6 atoms): 6 s (48 k-points) and 10 s (192 k-points) on 4 vCPUs (AMD EPYC).", "Our DFT code, r²SCAN single point with band energies, 3 runs (6 atoms): from 8 s (48 k-points, bands at 24 k-points) to 13 s (48 k-points, bands at 78 k-points) on 4 vCPUs, summing to 31 s.", "Our DFT code, HSE06 single point with band energies (6 atoms, 48 k-points, bands at 2 k-points): 45 s on 16 vCPUs (Intel Xeon).", "Our DFT code, r²SCAN DFPT Γ-point phonons, permittivity and Born charges with their ground state (6 atoms, 72 k-points, further k-points of its own for the field's response): 37 s on 16 vCPUs (Intel Xeon).", "pydefect, finite-size charge corrections, 36 runs: 1 to 5 s each on 4 vCPUs, summing to 91 s.", "Its runs, timed or not, include those on the perfect crystal, and the semilocal search for the defect's structures."]}}